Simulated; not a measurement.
{"material": "amorphous Ta₅₂Ti₂₁Ge₂₀Nb₇ oxide", "nominal_atomic_percent": {"Ge": 6.07, "Nb": 2.12, "O": 69.65, "Ta": 15.78, "Ti": 6.37}, "how_its_cells_were_made": "The learned potential PET-MAD-S 1.6 cooled 6 melts of about 100 atoms (starting temperature 3800 to 4400 K) at 85 to 96 K/ps, with its pressure corrected to DFT's, to 45% of their starting temperature, and then to 300 K in a few ps. VASP, in r²SCAN+rVV10 without spin, then relaxed each glass's atoms and volume at 0 K. Springs kept the hot anions from pairing. So fast a quench leaves more disorder than a real glass has, and the composition may really crystallise or unmix.", "cell": "Number 1 of 6. One cell's values scatter about the glass's.", "atoms_in_the_cell": {"Ge": 6, "Nb": 2, "O": 69, "Ta": 16, "Ti": 6}, "structure": {"method": "A learned potential's quench, last relaxed in r²SCAN+rVV10 by our DFT code.", "cubic_cell_side_angstrom": 11.087, "positions_angstrom": {"Ge": [[2.78, 9.04, 10.17], [5.61, 10.09, 9.38], [1.62, 2.48, 4.33], [0.77, 9.56, 5.73], [7.88, 4.39, 10.51], [3.01, 2.47, 7.21]], "Nb": [[7.59, 1.58, 4.21], [9.84, 0.98, 6.34]], "O": [[7.58, 8.21, 7.18], [8.81, 10.69, 6.92], [1.77, 1.97, 8.32], [4.51, 5.23, 1.47], [4.08, 6.87, 6.65], [2.89, 4.81, 10.3], [4.91, 4.0, 5.22], [2.88, 7.71, 9.04], [9.95, 8.27, 0.57], [2.87, 0.4, 0.99], [5.79, 0.39, 3.54], [8.63, 3.36, 3.59], [5.38, 8.85, 8.16], [5.25, 5.75, 8.69], [4.51, 2.69, 2.66], [8.69, 5.61, 5.23], [0.21, 3.81, 9.7], [8.49, 6.88, 2.77], [10.04, 1.74, 8.06], [3.59, 6.08, 3.66], [3.94, 10.31, 9.87], [8.91, 0.43, 4.46], [8.65, 2.54, 5.87], [1.17, 5.92, 8.06], [6.84, 8.22, 4.68], [6.17, 4.14, 10.63], [1.93, 8.97, 6.88], [1.54, 2.89, 0.72], [8.27, 5.71, 0.5], [2.34, 4.05, 3.82], [0.4, 0.1, 6.26], [8.62, 2.91, 0.06], [2.06, 1.36, 3.05], [3.8, 10.18, 3.01], [0.02, 6.83, 2.7], [7.18, 9.66, 2.47], [10.4, 4.46, 7.04], [4.9, 9.36, 5.43], [5.54, 0.72, 0.89], [9.03, 10.92, 0.51], [11.02, 6.03, 10.67], [6.63, 9.71, 10.76], [5.13, 8.0, 2.65], [0.22, 0.84, 10.63], [1.16, 9.79, 4.08], [0.61, 10.29, 1.48], [10.43, 4.48, 1.52], [7.77, 1.5, 2.2], [8.7, 4.78, 9.05], [3.46, 4.14, 7.39], [4.31, 1.4, 7.63], [2.67, 1.94, 5.6], [6.48, 1.24, 5.73], [6.49, 0.37, 8.72], [6.3, 5.17, 3.37], [6.29, 6.15, 6.01], [0.03, 4.85, 4.23], [1.11, 9.49, 9.99], [2.82, 8.58, 0.8], [10.4, 8.65, 6.07], [9.64, 9.72, 9.22], [4.68, 7.14, 11.05], [11.06, 2.42, 5.02], [1.58, 6.73, 5.44], [10.65, 1.73, 2.14], [2.0, 5.7, 1.61], [9.87, 7.19, 8.36], [6.21, 3.44, 7.62], [2.3, 7.83, 2.97]], "Ta": [[10.55, 9.92, 10.9], [4.27, 0.87, 2.24], [3.8, 7.06, 1.78], [4.5, 4.4, 3.49], [9.79, 6.56, 1.38], [5.72, 8.03, 6.5], [7.26, 10.84, 1.1], [1.49, 6.02, 3.72], [9.33, 2.9, 1.84], [1.27, 4.67, 0.22], [9.24, 8.83, 7.58], [4.71, 5.39, 10.43], [2.34, 7.17, 7.28], [7.37, 6.44, 4.21], [9.82, 4.09, 5.33], [10.49, 5.48, 8.73]], "Ti": [[5.6, 9.51, 3.7], [1.2, 1.13, 1.25], [5.19, 4.8, 7.02], [6.05, 1.62, 7.45], [2.04, 9.57, 2.51], [0.27, 2.04, 9.24]]}}, "density": {"method": "The volume that VASP's r²SCAN+rVV10 gave after the learned potential's quench.", "known_error": "It was 4% from the measured density (root mean square) in 45 oxide glasses and dense films.", "g_per_cm3": 5.98}, "thermal_conductivity": {"method": "Calculated by the harmonic theory of Allen and Feldman, in r²SCAN+rVV10 without spin, by our plane-wave PAW DFT code. That relaxed the cell's atoms again at its volume, to 0.003 eV/Å, and found its force constants by perturbation theory, at 500 eV and Γ. They were interpolated to 4×4×4 wavevectors, with the long-ranged forces of the Born charges. A mode's diffusivity sums its couplings to the others by the heat flux, and we gave that sum's delta function a Gaussian's standard deviation of 1.1 meV, which is four spacings of the lower half of the modes. The modes have Bose–Einstein statistics, and the structure is frozen at every temperature. Anharmonicity, the long free paths of sound waves, any electrons' heat and a film's interfaces are left out.", "known_error": "It usually reads low, and it failed its check on films. For about 55 bulk oxide glasses at room temperature, it gave a median 0.8 of the measured value, and 0.65 to 1.1 for eight in ten. About a quarter of those were measured as diffusivities, which we multiplied by our own heat capacities. For 19 oxide and nitride films the median was 0.8 too, but that range was 0.5 to 1.6, and it predicted the changes between one laboratory's films no better than assuming none. In–Zn and In–Ga–Zn oxides read 0.45 to 0.75, and no oxide of Hf or Zr could be checked. Other temperatures are nearly unchecked, and the cold values can be much lower still, as Si₃N₄'s was at 100 K.", "cautions": ["Some of these results are doubtful; see the notes after them."], "at_300_k_w_per_m_k": 0.703, "along_x_y_and_z_at_300_k_w_per_m_k": [0.729, 0.655, 0.725], "by_temperature_w_per_m_k": {"100 K": 0.376, "150 K": 0.499, "200 K": 0.588, "250 K": 0.653, "300 K": 0.703, "400 K": 0.77, "500 K": 0.809, "600 K": 0.835}, "notes_on_the_results": {"cautions": ["In this cell, some interpolated modes away from Γ are imaginary, and are left out."]}}, "dielectric_response": {"method": "Perturbation theory in r²SCAN+rVV10 by our DFT code, on a shifted 2×2×2 mesh, with the ions' part from the harmonic modes at Γ. One soft mode can dominate that part in a cell.", "known_error": "These weren't themselves checked against measurements. In 356 oxide cells both constants were a median 2% above those of a method in VASP, whose static constant erred by about 25% against measured oxides. That one was 1.6 to 1.8 times too high for five of nine films with much La or Zr, and only 0.4 to 0.6 of the four highest measured constants, those of Nb₂O₅, SrTa₂O₆, LaLuO₃ and a bismuth borate.", "electronic_dielectric_constant": 4.17, "static_dielectric_constant": 22.6, "mean_born_charges_e": {"Ge": 3.97, "Nb": 5.55, "O": -2.4, "Ta": 6.25, "Ti": 5.11}}, "run_times": ["r²SCAN+rVV10 relaxation, perturbation theory with a field and Allen–Feldman sums in our DFT code (99 atoms): 602 s on 16 vCPUs (AMD EPYC)."]}